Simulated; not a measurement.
{"formula": "Cu3PO4", "space_group": "P-43m", "property": "band gap", "method": {"name": "HSE06, without phonons or spin–orbit coupling, but for the values that name the coupling", "program": "dft", "known_error": "In our tests on 80 compounds of Cu or Ag, HSE06 missed the measured gap by 0.35 eV on average, and was usually too narrow."}, "notes": ["The change that spin–orbit coupling makes to the gap is from HSE06 made self-consistent with it.", "The remaining notes are on the crystal's structure and ground state.", "r²SCAN binds monovalent Cu in oxides too weakly against divalent Cu and the metal, by about 0.1 eV for each Cu atom in our test against measurement. So it makes Cu₂O unstable against CuO and Cu, though the real one is stable.", "r²SCAN puts Cu's and Ag's filled d levels too high, so such a compound's gap is typically 0.8 to 1.5 eV too narrow, and can close."], "structure": {"cell": {"a": 4.471}, "sites": [["Cu", "3c", 0, 0.5, 0.5], ["P", "1a", 0, 0, 0], ["O", "4e", 0.1997, 0.1997, 0.1997]], "relaxed_in": "r²SCAN", "starting_structure": "a calculated one from the Open Quantum Materials Database"}, "values": {"band_gap_eV": 1.16, "gap_type": "indirect", "valence_top_at": "M", "conduction_bottom_at": "Γ", "least_direct_gap_eV": 1.99, "least_direct_gap_at": "Γ", "band_gap_with_spin_orbit_eV": 1.15, "least_direct_gap_with_spin_orbit_eV": 1.93}, "ground_state": {"method": "r²SCAN", "program": "dft", "energy_above_hull_meV_per_atom": 172, "band_gap_eV": 0.0, "magnetic_order": "none"}, "notes_on_the_results": {"notes": ["The structure was relaxed as a metal's, since r²SCAN leaves it no gap."]}, "run_times": {"this_property": ["HSE06 single point (8 atoms, 256 k-points): 10 s on 16 vCPUs (AMD EPYC).", "r²SCAN+SOC single point with band energies (8 atoms, 500 k-points, with a search for the band edges over many further k-points): 7 s on 16 vCPUs (AMD EPYC).", "HSE06+SOC single point (8 atoms, 256 k-points): 74 s on 16 vCPUs (AMD EPYC).", "Together these used 24 vCPU-minutes."]}}